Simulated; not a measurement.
{"formula": "Cs2PuCl6", "space_group": "P-3m1", "property": "electric field gradients and quadrupole couplings", "method": {"name": "r²SCAN+U (U = 1 eV on Pu)", "program": "our DFT code", "known_error": "In our tests on 74 crystals, none a known magnet or with a U, 83 quadrupole couplings lay typically 10% from the measured ones, but small ones can be far off, and in four salts with nearly degenerate d orbitals Fe's Mössbauer splittings were mostly 1.6 to 3 times too large."}, "notes": ["The gradients are for atoms at rest. Vzz is the tensor's principal value of largest size. A coupling is the size of eQVzz/h, for the isotope's tabulated quadrupole moment Q (Stone, IAEA, INDC(NDS)-0833, 2021).", "Spin–orbit coupling is left out, which can move the gradients at and beside Pu. In our tests it moved some heavy elements' by next to nothing, and Bi's in Bi₂Se₃ by over half.", "The remaining notes are on the crystal's structure and ground state.", "r²SCAN+U can choose the wrong magnetic order, or give one to a crystal that really has none."], "caution": "Some of these results are doubtful; see the notes after them.", "structure": {"cell": {"a": 7.524, "c": 6.07}, "sites": [["Cs", "2d", "1/3", "2/3", 0.2656], ["Pu", "1a", 0, 0, 0], ["Cl", "6i", 0.1671, 0.8329, 0.7643]], "relaxed_in": "r²SCAN+U (U = 1 eV on Pu)", "starting_structure": "a measured one from the Crystallography Open Database"}, "values": {"sites": {"Cs": {"Vzz_1e21_V_per_m2": 0.55, "asymmetry": 0.81, "isotope": "133Cs", "quadrupole_coupling_size_MHz": 0.045, "highest_NQR_line_MHz": 0.009}, "Pu": {"Vzz_1e21_V_per_m2": null}, "Cl": {"Vzz_1e21_V_per_m2": 5.71, "asymmetry": 0.21, "Vzz_axis": "towards a neighbouring Pu", "isotope": "35Cl", "quadrupole_coupling_size_MHz": 11.3, "highest_NQR_line_MHz": 5.68}}}, "ground_state": {"method": "r²SCAN+U", "program": "our DFT code", "energy_above_hull_meV_per_atom": 0, "magnetic_order": "ferromagnetic", "kind_of_order_is_decided_in_this_method": false}, "repeats": [{"of": "a calculation of field gradients", "report": ["Where the record gives no value, any figure that this repeat has for it isn't a value either.", "Electric field gradients at Cl, by VASP in r²SCAN+U, for the crystal at rest. Vzz is the tensor's principal value of largest size, in 10²¹ V/m², and η its asymmetry. C_Q is the size of eQVzz/h, for ³⁵Cl, which has spin 3/2 and Q = −81.7 mb. Every atom is held where it was in our DFT code's calculation of the field gradients.", "Cl: Vzz = +4.67 to +5.58 towards a neighbouring Pu and η = 0.25 to 0.47, so ³⁵Cl has C_Q = 9.2 to 11.0 MHz and its NQR line at 4.78 to 5.56 MHz.", "Vzz at other sites: Cs +0.57 (with η = 0.81, so of unsure sign), Pu −16.1. Vzz at Pu is unsure, since the f shell may be partly filled, and this calculation can't be relied on for which of its orbitals are filled.", "Spin–orbit coupling is left out, which can move the gradients at and beside Pu.", "VASP can't search for the lowest filling of the f orbitals, so it was started from the one that our DFT code found, and kept that.", "In our tests in r²SCAN, gradients of over 10²¹ V/m² differed between the two codes by 2.5% in the median, and by 14% or more at one site in ten.", "The number of sites follows from the structure, which the repeat holds, so it isn't checked."], "run_times": {"this_calculation": ["Our DFT code, r²SCAN+U single point, 4 runs (9 atoms, spin-polarised): from 13 s (24 k-points, light settings) to 30 s (30 k-points) on 4 vCPUs (AMD EPYC), summing to 87 s.", "Our DFT code, r²SCAN+U single point (9 atoms, 120 k-points, spin-polarised): 21 s on 16 vCPUs (AMD EPYC).", "Our DFT code, r²SCAN+U search for the lowest filling of the orbitals, 2 runs (9 atoms, 9 k-points, spin-polarised, light settings): 11 to 19 s each on 4 vCPUs (AMD EPYC)."]}}], "notes_on_the_results": {"notes": ["In 10²¹ V/m², Vzz comes out as −24.4 (asymmetry 0.43) at Pu. That isn't given as a value, since the f shell may be partly filled, and this calculation can't be relied on for which of its orbitals are filled.", "By Löwdin's projections, Cl's p orbital along the axis of Vzz holds 1.72 electrons, and the two across it 1.82 each on average. These counts move charge from anions to cations, so they compare only between sites with like neighbours, and to about 0.03 electron. In our tests an imbalance of under 0.2 electron followed the gradient poorly.", "The gradients are those of the magnetic state, whose order, uneven filling of the orbitals or slight distortion can give a site a gradient or an asymmetry that the structure's symmetry forbids. Where it makes a site's atoms differ, the largest is given. Vzz runs from +5.27 to +5.71 at Cl. An NQR line leaves out the hyperfine field of that order, which would split it.", "Where the asymmetry is near 1, Vzz's sign and axis say little.", "The remaining notes are on the crystal's structure and ground state.", "The ground state's moments on plutonium are the spins alone, without the orbital moments that spin–orbit coupling brings. The real moments on plutonium, and their order, may be quite different, or they may vanish.", "The magnetic order is undecided, since the lowest states are too close to rank with confidence.", "The gap depends on the order: in r²SCAN+U and on the same k-points, another state, with opposed spins and no net moment, has a gap that is 0.07 eV wider.", "An order of the f orbitals strains the crystal by up to 0.7% and shifts atoms by up to 0.03 Å, which is averaged out in the structure that is given.", "The electrons with a U may settle in several states, and this is the lowest that a search found in this cell."]}, "run_times": {"this_property": ["Our DFT code, r²SCAN+U single point with electric field gradients (9 atoms, 6×6×6 k-mesh, spin-polarised): 18 s on 16 vCPUs (AMD EPYC).", "Our DFT code, r²SCAN+U single point (9 atoms, 6×6×6 k-mesh, spin-polarised): 32 s on 16 vCPUs (AMD EPYC).", "Together these used 13 vCPU-minutes."]}}